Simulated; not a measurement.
{"formula": "Pt2GaCrO8", "space_group": "Cmmm", "property": "relaxed structure and formation energy", "method": {"name": "r²SCAN", "program": "our DFT code", "known_error": "On oxides and halides in our tests, it missed measured formation enthalpies by 0.07 eV per atom and volumes by 1% on average. Its competing phases and elements may have used any of our builds. Put on one zero, their energies agreed within 0.13 meV per atom in nine of ten, but about one magnetic run in fifty ended in another state."}, "notes": ["A learned potential took the relaxation's first steps, and DFT finished it. No distortion of lower symmetry was looked for, except any that an order of spins or orbitals brings, so the crystal may be unstable against one.", "The values with spin–orbit coupling rest on a further run, with no atom moved and the spins started along c. All the others leave it out. In our tests on six compounds, our DFT code and VASP differed by 0.01 eV per atom on average in the coupling's effect on the formation energy.", "The hull is built from a list of measured and predicted phases of these elements, in the same method. Most of those were relaxed by a learned potential and then loosely by DFT, which in a few left the potential's cell as it was.", "In our tests the cohesive energies of 22 transition metals missed by 0.4 eV per atom on average, and a compound carries its elements' errors in proportion.", "The states at the Fermi level are averaged over about 0.1 eV.", "A label such as O1 counts that element's sites, in the structure's order.", "Our list of phases has no other structure of this formula, so none was compared.", "Without a U, r²SCAN can turn an insulating oxide or halide with moments into a metal.", "r²SCAN can give a metal moments that are too large, or that the real one lacks, and can choose the wrong order."], "structure": {"cell": {"a": 6.321, "b": 6.376, "c": 6.112}, "sites": [["Pt", "4k", 0, 0, 0.2512], ["Ga", "2b", 0.5, 0, 0], ["Cr", "2c", 0.5, 0, 0.5], ["O", "4i", 0, 0.1949, 0], ["O", "4j", 0, 0.2005, 0.5], ["O", "8o", 0.311, 0, 0.2567]], "relaxed_in": "r²SCAN", "before_relaxation": {"source": "a calculated one, made by putting other elements into a structure from the Materials Project or the Crystallography Open Database and relaxing it with the learned potential PET-OMat", "space_group": "Cmmm", "cell": {"a": 6.391, "b": 6.573, "c": 6.198}, "sites": [["Pt", "4k", 0, 0, 0.2499], ["Ga", "2b", 0.5, 0, 0], ["Cr", "2c", 0.5, 0, 0.5], ["O", "4i", 0, 0.1907, 0], ["O", "4j", 0, 0.1919, 0.5], ["O", "8o", 0.3083, 0, 0.2503]]}}, "values": {"formation_energy_eV_per_atom": -1.28, "energy_above_hull_meV_per_atom": 25, "cohesive_energy_eV_per_atom": 4.65, "band_gap_eV": 0.0, "states_at_fermi_level_per_eV_per_atom": 0.3, "unenhanced_sommerfeld_coefficient_mJ_per_K2_per_mol_of_atoms": 0.7, "density_g_per_cm3": 8.63, "volume_Å3_per_atom": 10.26, "magnetic_order": "ferromagnetic", "kind_of_order_is_decided_in_this_method": true, "net_moment_μB_per_formula_unit": 1.14, "formation_energy_with_spin_orbit_eV_per_atom": -1.298, "band_gap_with_spin_orbit_eV": 0.0, "states_at_fermi_level_with_spin_orbit_per_eV_per_atom": 0.31, "dimensions_of_bonding": 3, "is_polar": false, "nearest_neighbours_Å": {"Cr–O": 1.91, "Ga–O": 1.95, "Pt–O": 1.97}, "neighbours": {"Pt": "6 O (2 at 1.97, 2 at 1.98 and 2 at 1.99 Å) [PtO₆ octahedron, angles 78 to 101°]", "Ga": "6 O (2 at 1.95 and 4 at 1.97 Å) [GaO₆ octahedron, angles 75 to 105°]", "Cr": "6 O at 1.91 Å [CrO₆ octahedron, angles 78 to 102°]", "O1": "1 Ga at 1.95 Å and 2 Pt at 1.98 Å", "O2": "1 Cr at 1.91 Å and 2 Pt at 1.99 Å", "O3": "1 Cr at 1.91 Å, 1 Pt at 1.97 Å and 1 Ga at 1.97 Å"}, "shortest_distances_of_other_pairs_Å": {"Pt–Pt": 3.04, "Ga–Cr": 3.06, "Pt–Cr": 3.51, "Pt–Ga": 3.51}, "lowest_mixture_of_other_formulas": [{"formula": "PtO2", "space_group": "Pnnm", "share_of_atoms": 0.5, "formation_energy_eV_per_atom": -0.625, "structure_is_from": "the Materials Project"}, {"formula": "Cr5O12", "space_group": "Pbcn", "share_of_atoms": 0.283, "formation_energy_eV_per_atom": -1.969, "structure_is_from": "the Materials Project"}, {"formula": "Ga2O3", "space_group": "C2/m", "share_of_atoms": 0.208, "formation_energy_eV_per_atom": -2.087, "structure_is_from": "the Materials Project"}, {"formula": "O2", "space_group": "C2/m", "share_of_atoms": 0.008, "formation_energy_eV_per_atom": -0.028, "structure_is_from": "the Materials Project"}], "energy_above_that_mixture_meV_per_atom": 25}, "notes_on_the_results": {"notes": ["Through its 6 O, Pt shares edges with 2 Pt, and corners with 4 Ga and 4 Cr. Through its 6 O, Ga shares edges with 2 Cr, and corners with 8 Pt. Through its 6 O, Cr shares edges with 2 Ga, and corners with 8 Pt.", "The formation energy is relative to fcc Pt, α-Ga, antiferromagnetic bcc Cr and O₂ molecules."]}, "run_times": {"relaxation_and_ground_state": ["Our DFT code, r²SCAN single point, 10 runs (12 atoms): from 8 s (216 k-points, light settings) to 19 s (216 k-points, spin-polarised, light settings) on 4 vCPUs (AMD EPYC), summing to 2.0 min.", "Our DFT code, r²SCAN single point, 17 runs (spin-polarised): from 7 s (24 atoms, 108 k-points, light settings) to 48 s (48 atoms, 196 k-points) on 16 vCPUs (AMD EPYC), summing to 4.2 min.", "Our DFT code, r²SCAN relaxation (12 atoms, 300 k-points, spin-polarised, 7 steps): 16 s on 16 vCPUs (AMD EPYC).", "Our DFT code, r²SCAN single point with band energies, 3 runs (12 atoms, 784 k-points, spin-polarised): from 14 s (bands at 8 k-points) to 20 s (bands at 310 k-points) on 16 vCPUs (AMD EPYC), summing to 50 s.", "Our DFT code, r²SCAN single point with density of states (12 atoms, 245 k-points, 1,960-point k-mesh for the density of states, spin-polarised): 12 s on 16 vCPUs (AMD EPYC).", "Our DFT code, r²SCAN+SOC single point with density of states (12 atoms, 245 k-points, 1,960-point k-mesh for the density of states): 1.9 min on 16 vCPUs (AMD EPYC).", "Together these used 2.1 vCPU-hours."]}}